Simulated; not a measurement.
{"formula": "CuScTe2", "space_group": "P-42_1m", "property": "refractive index and optical absorption", "method": {"name": "r²SCAN+rVV10 by independent particles, moved to HSE06's gap, without excitons, local fields, phonons or spin–orbit coupling", "program": "dft", "known_error": "In our tests on 54 crystals with direct gaps over 1.2 eV, it missed the refractive index measured below the gap by 3% on average, while Abbe numbers were about a quarter too high, and absorption near the edge was often only half the measured."}, "notes": ["If p, d or f levels of Te form a band edge, spin–orbit coupling mixes them, which can brighten a weak or forbidden transition, though not one that parity forbids, and can shrink the spread between polarisations.", "The onsets share the error of HSE06's gap. In our tests on 80 compounds of Cu or Ag, HSE06 missed the measured gap by 0.35 eV on average, and was usually too narrow.", "Coordinates of k are in the reciprocal axes of the conventional cell.", "The remaining notes are on the crystal's structure and ground state.", "r²SCAN+rVV10 puts Cu's and Ag's filled d levels too high, so such a compound's gap is typically 0.6 to 1.1 eV too narrow, and can close.", "With spin–orbit coupling a gap in r²SCAN+rVV10 is usually too narrow, so it needn't be nearer the real one than the gap without."], "caution": "Some of these results are doubtful; see the notes after them.", "structure": {"cell": {"a": 6.595, "c": 4.549}, "sites": [["Cu", "2a", 0, 0, 0], ["Sc", "2c", 0, 0.5, 0.2041], ["Te", "4e", 0.2003, 0.7003, 0.7227]], "relaxed_in": "r²SCAN+rVV10", "starting_structure": "a calculated one from the Alexandria database"}, "values": {"refractive_index_at_long_wavelengths": 3.54, "electronic_permittivity": 12.6, "refractive_index_at_589_nm": 4.21, "refractive_index_at_589_nm_by_polarisation": {"across c": 4.33, "along c": 4.0}, "birefringence_at_long_wavelengths": 0.163, "birefringence_at_589_nm": 0.332, "abbe_number": null, "onset_of_direct_absorption_at_1_per_μm_eV": 1.41, "onset_above_band_gap_eV": 0.45, "onset_of_direct_absorption_at_10_per_μm_eV": 1.83, "direct_absorption_at_589_nm_per_μm": 51, "efficiency_of_an_ideal_solar_cell_0.5_μm_thick_by_direct_absorption_percent": 23.3}, "ground_state": {"method": "r²SCAN+rVV10", "program": "dft", "energy_above_hull_meV_per_atom": 57, "magnetic_order": "none"}, "notes_on_the_results": {"notes": ["Every transition is moved up by 0.43 eV, which makes the least direct gap 0.99 eV, as in HSE06. The band gap in HSE06 is 0.96 eV, and without phonons nothing is absorbed between the two.", "The transition across r²SCAN+rVV10's least direct gap, at a point near k = (0, 0, 0.03), is weak: its Kane energy 2|p|²/m is 0.15 eV, as a mean over polarisations (0.22 across c and 0.00 along c). That is summed over the 2 transitions within about 0.03 eV of the lowest. The first transition at that point whose mean Kane energy is 1 eV or more lies 0.54 eV higher.", "Direct absorption that is under 1 per μm, but can still matter in a thick piece, begins at the least direct gap of 0.99 eV.", "Some polarisation reaches 1 per μm at 1.20 eV, and at 1.52 eV all of them do, a spread of 0.32 eV. By axis, it is first reached at 1.52 eV across c and 1.20 eV along c.", "Up to 8 eV, the mean ε₂, smoothed by 0.1 eV, has peaks of 20 at 2.1 eV and 10 at 4.3 eV.", "Light of 589 nm lies above the direct gap, so the index there is the real part of a complex one, which we haven't tested and which can change fast with the wavelength. The mean index doesn't rise from 656 nm to 486, where it is 5.33 and 3.21, so it has no Abbe number.", "Sunlight (AM1.5G) offers 50.4 mA/cm² above the band gap of 0.96 eV, of which a film 500 nm thick on a mirror, with no reflection at its front, absorbs 38.0. With only the radiative loss of a perfect absorber with that gap, a film's efficiency would be 23.3%.", "Spin–orbit coupling, which is left out, narrows the least direct gap by 0.26 eV, and may move the onsets by as much.", "The remaining notes are on the crystal's structure and ground state.", "Another structure of this formula, one built by analogy with a form of AgScS₂, in space group R3m, lies 49 meV per atom below the crystal."]}, "run_times": {"this_property": ["HSE06 single point with band energies (8 atoms, 64 k-points, bands at 3 k-points): 17 s on 16 vCPUs (AMD EPYC).", "HSE06 single point (8 atoms, 64 k-points): 23 s on 16 vCPUs (Intel Xeon).", "r²SCAN+rVV10 single point with independent-particle optics (8 atoms, 160 k-points, 80-point k-mesh for the optics, 109 bands, k·p interpolation between the k-points): 64 s on 4 vCPUs (Intel Xeon).", "r²SCAN+rVV10 single point with independent-particle optics (8 atoms, 160 k-points, 1 k-point for the optics, 23 empty bands): 43 s on 4 vCPUs (Intel Xeon).", "Together these used 18 vCPU-minutes."]}}